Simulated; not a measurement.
{"formula": "ScPt3", "space_group": "Pm-3m", "property": "relaxed structure and ground state", "method": {"name": "r²SCAN+D4", "program": "dft", "in_general": "The crystal is relaxed with density functional theory in a plane-wave PAW code, using r²SCAN+D4, with spin. That is r²SCAN, a meta-GGA functional, with the D4 correction for dispersion forces. DFT starts from a learned potential's guess (PET-MAD or PET-OMat) where that lies near the starting structure, and from the starting structure too where the guess goes far. A few collinear magnetic orders are tried wherever a moment survives, and the relaxation keeps the starting symmetry unless such an order lowers it. All this is at 0 K, for perfectly ordered crystals, without zero-point energy, spin–orbit coupling or a Hubbard U. D4 adds an attraction between pairs of atoms, whose strength goes by their elements, their numbers of neighbours and their estimated charges, and a term for triples. For many elements the pairs' strength can change abruptly with the number of neighbours, which put steps of up to 40 meV per atom in the energies of their measured crystals as we scaled the cells. Such steps turned up with Be, Na, Mg, K, Ca, Cr, Mn, Fe, Co, Ni, Rb, Sr, Tc, Ru, Pd, In, Sn, Cs, Ba, Eu, Re, Os, Tl and Pb, though seldom with some of them. Smaller ones, of up to about 7 meV per atom, also turned up with some of the other elements, most often Mo and W."}, "values": {"volume_Å3_per_atom": 15.6, "density_g_per_cm3": 16.77, "formation_energy_eV_per_atom": -1.129, "band_gap_eV": 0.0, "magnetic_order": "none"}, "structure": {"cell": {"a": 3.966}, "sites": [["Sc", "1a", 0, 0, 0], ["Pt", "3c", 0, 0.5, 0.5]], "relaxed_in": "r²SCAN+D4", "starting_structure": "a measured one from the Crystallography Open Database", "before_relaxation": {"space_group": "Pm-3m", "cell": {"a": 3.954}, "sites": [["Sc", "1a", 0, 0, 0], ["Pt", "3c", 0, 0.5, 0.5]]}}, "measured": ["Measured at an unlisted temperature: a = 3.954 Å (Bronger, Journal of the Less-Common Metals 12, 63, 1967; COD 1523300). The relaxed volume is 0.9% larger."], "notes_on_the_results": {"notes": ["Relaxed ScPt₃: space group Pm-3m, 4 atoms in the primitive cell, 15.60 Å³ per atom, 16.77 g/cm³", "Neighbours: Sc has 12 Pt at 2.80 Å [cuboctahedron]. Pt has 4 Sc at 2.80 Å and 8 Pt at 2.80 Å [cuboctahedron]. The shortest Sc–Sc distance is 3.97 Å.", "Formation energy: −1.129 eV per atom, from hcp Sc (space group P6_3/mmc, ferromagnetic in r²SCAN+D4, unlike the real metal; the moments lower it by about 40 meV per atom) and fcc Pt (space group Fm-3m).", "Magnetism: no moments. No lower state came from starting with parallel spins.", "Band gap (r²SCAN+D4): none, so it is a metal. The density of states at the Fermi level, averaged over about 0.1 eV, is 0.72 per eV per atom."]}, "run_times": {"this_calculation": ["r²SCAN+D4 single point, 4 runs (4 atoms): from 4 s (128 k-points, spin-polarised) to 12 s (500 k-points, spin-polarised, light settings) on 4 vCPUs, summing to 24 s.", "r²SCAN+D4 relaxation, 2 runs (4 atoms): 7 s (686 k-points, 5 steps) and 9 s (3,456 k-points, 4 steps) on 4 vCPUs (AMD EPYC).", "r²SCAN+D4 single point with band energies (4 atoms, 686 k-points, bands at 140 k-points): 5 s on 4 vCPUs (AMD EPYC).", "Together these used 3.0 vCPU-minutes."]}}